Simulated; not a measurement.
{"formula": "Sr2CaWO6", "space_group": "P2_1/c", "property": "relaxed structure and ground state", "method": {"name": "PBEsol", "program": "VASP 6.6.1", "in_general": "The crystal is relaxed with density functional theory in VASP, a plane-wave PAW code, using PBEsol, a GGA functional, with spin. DFT starts from a learned potential's guess (PET-MAD or PET-OMat) where that lies near the starting structure, and from the starting structure too where the guess goes far. A few collinear magnetic orders are tried wherever a moment survives, and the relaxation keeps the starting symmetry unless such an order lowers it. All this is at 0 K, for perfectly ordered crystals, without zero-point energy, spin–orbit coupling, a Hubbard U or long-range dispersion forces. VASP gives the energies, forces and stresses, and our own optimiser moves the atoms and the cell, with the stress corrected for the finite cutoff."}, "structure": {"cell": {"a": 5.723, "b": 5.861, "c": 9.971, "beta": 125.18}, "sites": [["Sr", "4e", 0.2378, 0.0453, 0.7482], ["Ca", "2a", 0, 0, 0], ["W", "2d", 0.5, 0, 0.5], ["O", "4e", 0.188, 0.1867, 0.4591], ["O", "4e", 0.2676, 0.7307, 0.4502], ["O", "4e", 0.3578, 0.0295, 0.2725]], "relaxed_in": "PBEsol", "starting_structure": "a measured one from the Crystallography Open Database", "before_relaxation": {"space_group": "P2_1/c", "cell": {"a": 5.8, "b": 5.813, "c": 10.047, "beta": 125.23}, "sites": [["Sr", "4e", 0.2488, 0.0358, 0.7498], ["Ca", "2a", 0, 0, 0], ["W", "2d", 0.5, 0, 0.5], ["O", "4e", 0.181, 0.169, 0.458], ["O", "4e", 0.299, 0.717, 0.46], ["O", "4e", 0.355, 0.018, 0.276]]}}, "values": {"volume_Å3_per_atom": 13.67, "density_g_per_cm3": 6.02, "formation_energy_eV_per_atom": -2.896, "band_gap_eV": 3.16, "least_direct_gap_eV": 3.22, "magnetic_order": "none"}, "measured": ["Measured at 293 K: a = 5.800 Å, b = 5.813 Å, c = 10.047 Å and β = 125.23° (Madariaga et al., Acta Crystallographica B, 2010; COD 2104688). The relaxed volume is 1.2% smaller. In the measured cell, the relaxed fractional coordinates put every atom within 0.17 Å of its measured place."], "notes_on_the_results": {"notes": ["Relaxed Sr₂CaWO₆: space group P2_1/c, 20 atoms in the primitive cell, 13.67 Å³ per atom, 6.02 g/cm³", "Neighbours: Sr has 8 O at 2.48 to 2.90 Å [2 more O at 3.32 to 3.42 Å]. Ca has 6 O (4 at 2.28 and 2 at 2.30 Å) [CaO₆ octahedron]. W has 6 O (4 at 1.93 and 2 at 1.94 Å) [WO₆ octahedron]. O1 has 1 W at 1.93 Å, 1 Ca at 2.28 Å and 3 Sr (1 at 2.50, 1 at 2.77 and 1 at 2.85 Å). O2 has 1 W at 1.94 Å, 1 Ca at 2.30 Å and 3 Sr (1 at 2.51, 1 at 2.72 and 1 at 2.90 Å). O3 has 1 W at 1.93 Å, 1 Ca at 2.28 Å and 2 Sr at 2.48 and 2.56 Å. The shortest Sr–Ca distance is 3.35 Å and Sr–W 3.36 Å.", "DFT ends in this structure both from the starting structure and from a learned potential's guess.", "Formation energy: −2.896 eV per atom, from fcc Sr (space group Fm-3m), fcc Ca (space group Fm-3m), bcc W (space group Im-3m) and O₂ molecules.", "Magnetism: no moments survive from a start with parallel spins.", "Band gap (PBEsol): 3.16 eV, indirect, from a point near k = (0.03, 0.37, 0.18) to Γ. The least direct gap is 3.22 eV, at Γ. Here k is in the reciprocal axes of the conventional cell."]}, "run_times": {"this_calculation": ["VASP, PBEsol single point, 3 runs (20 atoms): from 74 s (72 k-points) to 3.8 min (24 k-points, spin-polarised, light settings) on 32 vCPUs, summing to 8.2 min.", "The learned potential PET-OMat, finite-difference Hessian to precondition DFT's relaxation, 2 runs (20 atoms): 10 to 11 s each on 4 vCPUs (AMD EPYC).", "VASP, PBEsol relaxation, 2 runs (20 atoms): 92 s (24 k-points, 4 steps) and 3.2 min (12 k-points, 7 steps) on 32 vCPUs.", "VASP, PBEsol single point with band energies (20 atoms, 36 k-points, bands at 139 k-points): 3.4 min on 32 vCPUs (Intel Xeon).", "Together these used 8.7 vCPU-hours."]}}